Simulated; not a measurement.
{"formula": "Cs4Rb3AgF8", "space_group": "C2/m", "property": "effective masses", "method": {"name": "r²SCAN without spin–orbit coupling or phonons, as the bare bands' conductivity masses, averaged over each edge's carriers at 300 K", "program": "The DFT code and BoltzTraP2 26.3.1", "known_error": "We have no test on bands as narrow as its holes', whose masses depend strongly on the functional, and whose real carriers often hop as small polarons, while in our tests the electrons' masses of 12 semiconductors were 8% off HSE06's."}, "notes": ["A carrier's mass is the harmonic mean over directions.", "The distance to the next band is the least at one k-point, among the states within 0.1 eV of the edge.", "Values are capped at 50 mₑ. A heavier mass is only rough, and the interpolation's noise can make it far too light.", "The calculated cell is nearly 4 copies of a smaller one. That folds the bands, so the next band can be the same one, brought from another wavevector.", "The remaining notes are on the crystal's structure and ground state.", "r²SCAN puts Cu's and Ag's filled d levels too high, so such a compound's gap is typically 1 to 2 eV too narrow, and can close."], "values": {"electron_mass_mₑ": 0.65, "electron_masses_by_direction_mₑ": {"at 12° from [10−1]": 0.62, "along b": 0.65, "at 24° from [101]": 0.69}, "electron_density_of_states_mass_mₑ": 0.63, "effective_density_of_conduction_states_at_300_K_per_cm3": 1.3e+19, "distance_to_the_next_conduction_band_eV": 1.25, "hole_mass_mₑ": 17, "hole_masses_by_direction_mₑ": {"along c": 12, "along b": 12, "normal to the bc plane": "over 50"}, "hole_density_of_states_mass_mₑ": 17, "effective_density_of_valence_states_at_300_K_per_cm3": 1.8e+21, "distance_to_the_next_valence_band_eV": 0.44}, "structure": {"cell": {"a": 14.088, "b": 8.043, "c": 8.063, "beta": 124.55}, "sites": [["Cs", "2a", 0, 0, 0], ["Cs", "2b", 0, 0.5, 0], ["Cs", "4f", 0.25, 0.25, 0.5], ["Rb", "2c", 0, 0, 0.5], ["Rb", "4e", 0.25, 0.25, 0], ["Ag", "2d", 0, 0.5, 0.5], ["F", "4i", 0.2471, 0, 0.2349], ["F", "4i", 0.2436, 0, 0.7561], ["F", "8j", 0.0056, 0.2714, 0.7231]], "relaxed_in": "r²SCAN", "starting_structure": "a calculated one from the Alexandria database"}, "ground_state": {"method": "r²SCAN", "program": "dft", "energy_above_hull_meV_per_atom": 48, "magnetic_order": "none"}, "notes_on_the_results": {"notes": ["Holes: 11.6 mₑ along c, 11.7 along b and 1300 normal to the bc plane, with a harmonic mean of 17.4. Their density-of-states mass, with all bands and valleys, is 17.3 mₑ. At the edge's own wavevector, the next band lies 0.49 eV lower. Among the states within 0.1 eV of the edge, that vertical distance falls to about 0.44 eV."]}, "run_times": {"this_property": ["r²SCAN single point with band energies, 5 runs (16 atoms, 3×3×3 k-mesh): from 9 s (bands at 150 k-points) to 43 s (bands at 320 k-points) on 16 vCPUs (Intel Xeon), summing to 98 s.", "r²SCAN single point with band energies (16 atoms, 3×3×3 k-mesh, bands at 1 k-point): 13 s on 4 vCPUs (Intel Xeon).", "BoltzTraP2, band interpolation and Boltzmann transport (16 atoms, 3 bands, 414 irreducible k-points): 2 s on 4 vCPUs (AMD EPYC).", "Together these used 27 vCPU-minutes."]}}